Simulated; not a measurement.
{"formula": "YCuS2", "space_group": "Pnma", "property": "electric field gradients and quadrupole couplings", "method": {"name": "r²SCAN", "program": "dft", "known_error": "In our tests on 74 crystals, 83 quadrupole couplings of various elements lay typically 10% from the measured ones, and within 25% four times in five, though small ones can be far off."}, "notes": ["The gradients are for atoms at rest. Vzz is the tensor's principal value of largest size. A coupling is the size of eQVzz/h, for the isotope's tabulated quadrupole moment Q (Stone, IAEA, INDC(NDS)-0833, 2021). A site's number counts its element's sites in the structure's order.", "The remaining notes are on the crystal's structure and ground state.", "r²SCAN puts Cu's and Ag's filled d levels too high, so such a compound's gap is typically 0.6 to 1.1 eV too narrow, and can close."], "values": {"sites": {"Y": {"Vzz_1e21_V_per_m2": -1.1, "asymmetry": 0.41}, "Cu": {"Vzz_1e21_V_per_m2": -3.06, "asymmetry": 0.09, "Vzz_axis": "towards a neighbouring S", "isotope": "63Cu", "quadrupole_coupling_size_MHz": 16.3, "highest_NQR_line_MHz": 8.15}, "S1": {"Vzz_1e21_V_per_m2": 4.45, "asymmetry": 0.23, "isotope": "33S", "quadrupole_coupling_size_MHz": 7.47, "highest_NQR_line_MHz": 3.77}, "S2": {"Vzz_1e21_V_per_m2": -5.0, "asymmetry": 0.15, "isotope": "33S", "quadrupole_coupling_size_MHz": 8.39, "highest_NQR_line_MHz": 4.21}}}, "structure": {"cell": {"a": 13.449, "b": 3.947, "c": 6.245}, "sites": [["Y", "4c", 0.1344, 0.25, 0.0023], ["Cu", "4c", 0.4564, 0.25, 0.1214], ["S", "4c", 0.2978, 0.25, 0.2562], ["S", "4c", 0.4612, 0.25, 0.7461]], "relaxed_in": "r²SCAN", "starting_structure": "a measured one from the Crystallography Open Database"}, "ground_state": {"method": "r²SCAN", "program": "dft", "energy_above_hull_meV_per_atom": 0, "magnetic_order": "none"}, "notes_on_the_results": {"notes": ["By Löwdin's projections, Cu's d orbitals hold 9.80 electrons, and dxy + dx²−y² − (dxz + dyz)/2 − dz² is −0.01, with z along the axis of Vzz. These counts move charge from anions to cations, so they compare only between sites with like neighbours, and to about 0.03 electron. A positive imbalance makes Vzz more positive, but uneven p orbitals, which aren't counted, often outweigh it."]}, "run_times": {"this_property": ["r²SCAN single point with electric field gradients (16 atoms, 112 k-points): 15 s on 4 vCPUs (AMD EPYC).", "r²SCAN single point (16 atoms, 112 k-points): 18 s on 4 vCPUs (AMD EPYC).", "Together these used 2.2 vCPU-minutes."]}}